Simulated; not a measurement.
{"material": "amorphous Sb₁₉Si₁₈Te₃₈.₄Se₂₄.₆", "family": "chalcogenide glasses", "design": {"Ge": 0, "As": 0, "Sb": 19, "Si": 18, "Ga": 0, "chalcogens": {"Te": 61, "Se": 39}}, "nominal_atomic_percent": {"Sb": 19, "Si": 18, "Te": 38.43, "Se": 24.57}, "method": "One small cell of this glass, which a learned potential quenched from the melt. r²SCAN-D3 in the DFT code relaxed the atoms without spin, in a cell whose volume the potential had set, and HSE06 was run on the result. A gap lies between a cell's highest filled and lowest empty levels at Γ. The gap without tail states leaves about four orbitals per hundred atoms out of each band. The formation energy is from the elements' crystals, with no correction. The quench is many orders of magnitude faster than any real melt's, and the glass has no hydrogen or pores, so a deposited film may be denser or lighter. This composition may crystallise or unmix when it is really melted. In tests r²SCAN-D3 lowered the potential's resting cells by 20 to 75 meV/atom, so the potential's structures are approximate. No glass with Sb and without Ge was compared with measurements. In such selenides this potential has given Sb four Se at 2.72 Å, where measured Ge–Ga–Sb–Se glasses have three at 2.58 Å, so this network may be its artefact.", "check_against_measurements": "None of these values has been checked against measurements.", "atoms_in_the_cell": {"Sb": 16, "Se": 20, "Si": 14, "Te": 31}, "shows_crystalline_order": false, "formation_energy_ev_per_atom": -0.113, "r2scan_gap_ev": 0.995, "r2scan_gap_without_tail_states_ev": 1.417, "hse06_gap_ev": 1.366, "hse06_gap_without_tail_states_ev": 1.798, "relaxation": {"converged": true, "steps": 21, "energy_change_ev": -2.574, "largest_force_left_ev_per_angstrom": 0.04}, "structure_from_the_learned_potential": {"cubic_cell_side_angstrom": 14.173, "positions_angstrom": {"Sb": [[12.426, 0.193, 1.286], [0.206, 3.501, 0.437], [10.552, 8.419, 5.363], [5.058, 12.857, 10.976], [9.621, 8.504, 2.119], [2.78, 11.534, 6.419], [11.981, 4.747, 3.331], [12.856, 10.946, 7.244], [5.789, 7.5, 0.092], [6.408, 10.801, 4.764], [4.94, 5.036, 6.516], [0.365, 6.975, 6.093], [12.888, 0.359, 9.358], [7.144, 1.79, 2.931], [1.556, 0.062, 12.795], [1.697, 6.192, 10.272]], "Se": [[4.526, 9.661, 13.533], [2.924, 7.699, 5.693], [3.994, 11.476, 4.152], [9.171, 4.995, 8.564], [1.122, 9.991, 12.272], [4.025, 6.814, 9.298], [8.588, 1.967, 10.779], [9.628, 1.515, 7.228], [5.514, 8.132, 2.63], [6.097, 4.628, 10.804], [7.696, 2.348, 0.453], [1.905, 12.755, 10.123], [4.093, 13.658, 7.199], [10.763, 11.022, 1.378], [8.051, 9.043, 13.984], [11.215, 12.681, 6.141], [4.392, 2.091, 12.851], [4.439, 10.156, 7.918], [7.257, 11.411, 2.369], [3.096, 2.128, 9.469]], "Si": [[2.45, 8.757, 13.694], [6.573, 2.588, 9.849], [12.023, 9.808, 14.15], [3.096, 8.333, 7.872], [10.726, 13.831, 8.027], [2.416, 0.123, 8.593], [9.238, 8.095, 12.256], [6.546, 6.337, 3.564], [14.014, 11.025, 13.855], [4.83, 1.285, 10.746], [9.809, 2.846, 9.079], [5.984, 0.946, 14.05], [8.121, 5.64, 10.491], [0.743, 3.508, 4.959]], "Te": [[7.692, 8.108, 10.276], [12.715, 2.313, 4.575], [6.357, 2.668, 7.298], [11.455, 5.803, 5.917], [11.665, 2.728, 0.295], [10.858, 9.166, 8.09], [12.215, 3.081, 9.649], [1.023, 0.942, 1.48], [0.739, 2.623, 11.985], [1.179, 11.553, 1.732], [7.076, 6.849, 5.98], [2.642, 1.969, 4.662], [0.644, 5.537, 3.378], [2.528, 6.32, 13.104], [6.879, 13.03, 8.752], [0.42, 0.595, 7.116], [11.219, 9.583, 11.733], [0.764, 8.588, 8.878], [6.991, 13.083, 12.995], [12.984, 13.16, 12.826], [13.114, 9.559, 4.749], [4.852, 0.454, 2.07], [1.558, 8.813, 1.894], [9.392, 12.41, 9.677], [11.972, 7.476, 0.935], [4.924, 4.366, 3.738], [1.106, 4.452, 7.299], [9.633, 5.602, 12.521], [8.746, 13.422, 3.005], [7.471, 13.289, 5.597], [8.556, 5.635, 2.261]]}}, "structure_relaxed_by_dft": {"cubic_cell_side_angstrom": 14.173, "positions_angstrom": {"Sb": [[12.616, 14.072, 1.532], [13.575, 3.665, 0.145], [10.681, 8.268, 5.001], [4.976, 12.977, 10.387], [9.38, 8.784, 2.12], [2.815, 11.532, 6.543], [12.075, 4.619, 3.228], [12.666, 10.953, 7.025], [6.18, 7.516, 14.145], [6.499, 10.725, 5.016], [4.511, 4.675, 6.204], [0.196, 6.904, 6.197], [12.878, 0.194, 9.435], [6.849, 1.748, 2.845], [1.413, 0.178, 13.134], [2.18, 5.798, 10.219]], "Se": [[4.76, 9.453, 13.091], [2.708, 7.748, 5.729], [4.085, 11.426, 4.33], [9.305, 4.989, 8.619], [1.353, 10.411, 12.673], [4.375, 6.691, 9.078], [8.408, 1.755, 10.44], [9.809, 1.677, 6.982], [5.584, 8.33, 2.372], [6.278, 4.649, 10.939], [7.419, 2.385, 0.393], [1.969, 13.061, 10.356], [4.078, 13.681, 7.376], [10.744, 11.236, 1.28], [8.221, 9.237, 13.82], [11.483, 12.926, 5.809], [4.25, 2.021, 12.685], [4.299, 10.09, 8.114], [7.3, 11.491, 2.602], [3.038, 2.349, 9.313]], "Si": [[2.662, 8.732, 13.543], [6.502, 2.738, 9.664], [12.229, 9.915, 0.273], [3.107, 8.18, 7.908], [10.932, 14.006, 7.744], [2.324, 0.286, 8.635], [9.544, 8.096, 12.25], [6.427, 6.481, 3.528], [0.347, 10.487, 0.58], [4.769, 1.438, 10.527], [9.839, 2.779, 9.004], [5.821, 0.886, 13.912], [8.317, 5.615, 10.573], [0.808, 3.43, 5.143]], "Te": [[7.946, 8.095, 10.284], [12.836, 2.214, 4.482], [6.426, 2.724, 7.132], [11.312, 5.66, 5.762], [11.145, 2.411, 0.456], [10.484, 9.297, 7.608], [12.06, 2.767, 10.121], [0.795, 1.519, 1.503], [0.749, 2.721, 12.017], [0.865, 12.31, 2.202], [6.592, 6.889, 5.974], [2.838, 2.094, 5.0], [0.699, 5.495, 3.596], [2.268, 6.3, 12.996], [7.352, 11.928, 8.708], [0.337, 0.529, 7.165], [11.654, 9.45, 11.954], [0.899, 8.154, 9.192], [6.672, 13.039, 12.725], [12.985, 13.185, 13.035], [13.101, 9.659, 4.53], [4.651, 0.325, 1.901], [1.787, 8.71, 1.725], [9.935, 12.537, 9.536], [11.823, 7.612, 1.342], [4.767, 4.566, 3.381], [0.598, 4.398, 7.449], [9.803, 5.614, 12.632], [8.623, 13.597, 3.126], [7.607, 13.073, 6.073], [8.504, 5.899, 2.242]]}}, "run_times": ["a learned potential's quench at 0.5 K/ps in LAMMPS, 4 melts to a run, 4 runs (399 to 401 atoms): 6,003 to 6,161 s each on 4 vCPUs (AMD EPYC).", "a learned potential's quench of 6 small cells in LAMMPS (83 atoms): 217 s on 4 vCPUs (AMD EPYC).", "r²SCAN-D3 relaxation, 6 runs (77 to 83 atoms): 130 to 1,103 s each on 16 vCPUs (AMD EPYC, Intel Xeon).", "r²SCAN-D3 single point, 6 runs (77 to 83 atoms): 27 to 41 s each on 16 vCPUs (AMD EPYC, Intel Xeon).", "HSE06 single point, 6 runs (77 to 83 atoms): 249 to 628 s each on 16 vCPUs (AMD EPYC, Intel Xeon)."]}